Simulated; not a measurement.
{"film": "amorphous In–Ga–Zn oxide (In:Ga:Zn = 1:1:2)", "defect": "an oxygen vacancy", "method": "Plane-wave PAW DFT in VASP 6.6.1, with the potentials In_d, Ga_d_GW, Zn, O and H, at 450 eV, in a periodic amorphous cell of about 72 metal atoms, made self-consistent at the one k-point (¼, ¼, ¼). Each run begins with a rough one in PBEsol, which in a charged cell gives a BRMIX warning, as it starts from neutral atoms. Every run is a single point at a structure that r²SCAN relaxed in our DFT code, in a cell that a learned potential had quenched. A defect's structure is a minimum from a search about one site. It needn't be the lowest there, nor its charge the stable one. The cell has one defect for about 100 O, and a uniform background cancels any charge. Its O are matched to the perfect film's by the least movement, which also names any vacant site, and a distance from the defect is from the nearest of that site and its H. r²SCAN and LAK are meta-GGAs, and HSE06 is a screened hybrid. A shift is a core electron's binding energy, as XPS sees it, less its element's mean in the perfect cell. An initial-state shift has no hole, and is that of the depth of r²SCAN's 1s level, for the metals too. A shift with the hole comes from the cost in total energy of taking an electron from one atom's O 1s, In 3d, Ga 2p or Zn 2p shell and out of the cell, while the valence electrons relax, without spin, and the atoms and the other core electrons are held. That cost less the 1s level's depth is set against its mean over eight O, or two atoms of that metal, drawn at random from the perfect cell, and the difference is added to the initial-state shift. A defect's cell is aligned with the perfect one on the levels of the half of the atoms that lie furthest from the defect. The atoms described are any hydroxyl's O, the nearest metal to any H on metal and, where electrons are trapped, the nearby metal or pair of metals whose spheres gain most s electrons in r²SCAN. Beside an H, those must also match the metals that hold the electrons in our DFT code. If that leaves no O or no metal, the most changed one is added, which is that within 4 Å whose 1s level the defect moves most, up or down. In, Ga and Zn count as bonded to O within 2.65, 2.35 and 2.5 Å, and to H within 2.45, 2.2 and 2.25, and H to O within 1.3.", "film's_making": "The film is modelled by 8 cubic, periodic and stoichiometric cells of 162 atoms, with no surface and no hydrogen of their own. A learned potential cooled each from a melt, at 30 K/ps from 1,900 to 700 K, at no pressure. Most compositions were cooled more slowly, but those like this one then tend to crystallise. r²SCAN relaxed the cells to zero pressure, though a cube keeps a shear stress of about 1 GPa, and aged them: it put a vacancy (neutral, and +2) or a proton at each O, or a hydride beside each metal atom, relaxed, undid that and relaxed again, and kept any form that was over 0.04 eV lower with no O–O or metal–metal bond. A wider search can still find lower ones. A sputtered or ALD film isn't made so, and its structure may differ.", "known_errors": "An initial-state shift can have the wrong sign beside a defect: in our first 450 or so defects, r²SCAN's hole added 0.4 to 1.0 eV at a hydroxyl, and took 0.3 to 1.0 eV from a metal with trapped electrons, 0.2 ± 0.1 from a hydride's metal and 0.1 ± 0.2 from an O beside a vacancy. Beside a charged defect that was alone, with no free carriers, the shifts would be roughly 0.2 eV higher for each positive charge and lower for each negative one, which can be 100% of them, and that isn't added. The few drawn atoms leave the zero of the shifts with a hole unsure by about 0.04 eV, or 8% of a shift of 0.5 eV. In five defects' cells, a cutoff of 600 eV or four k-points moved r²SCAN's shifts by at most 0.01 eV, or 2% of their mean size. Between gases, such shifts were within about 5% of those of PySCF with all electrons, though each metal had only two or three gases. No larger cell was tried, and no second code has repeated a film.", "lab_check": "Against hydroxyls' measured O 1s shifts in eight crystalline hydroxides and oxyhydroxides, r²SCAN's were 14% (0.16 eV) off on average, mostly too small, which passes our bar of 25%. LAK's and HSE06's were 12% off. In amorphous InGaZnO₄, ZnGa₂O₄ and ZnAl₂O₄, seven separations of O 1s from a metal's line, less the same in that metal's own oxide, were 92% (0.23 eV) off in r²SCAN, which misses that bar, though the sources themselves scatter by 0.1 to 0.3 eV. The shifts of metal–metal bonds in GaSe and InSe had the right sign and were 33% too small, but are too few for a test. No shift at a vacancy or a hydride was checked.", "series": "XPS shifts: oxygen vacancies in amorphous In–Ga–Zn oxide (In:Ga:Zn = 1:1:2)", "cell": {"name": "cell 5, site 118", "atoms_with_no_defect": "In18 Ga18 Zn36 O90", "side_Å": 12.83, "film's_density_g/cm³": 5.67}, "charge": "+2", "metals_about_the_vacant_site_in_the_perfect_film": "InGaZn", "atoms_within_4_Å_of_the_defect_or_described_below,_by_their_numbers_in_this_cell,_xyz_in_Å": "the vacant site: 0.00 0.00 0.00; O 145: -0.49 1.06 1.38; In 0: -0.28 -1.95 -0.90; Ga 22: -0.88 2.14 0.05; Zn 61: -1.63 -0.50 1.72; O 128: 1.10 -2.14 0.58; O 89: -2.08 -1.67 0.23; O 124: -2.36 1.48 -0.87; O 122: -1.34 -1.08 -2.46; O 74: 2.39 1.62 1.26; Zn 41: -2.81 -0.39 -1.47; O 111: 0.51 3.22 -0.46; Zn 47: 1.02 -1.86 2.56; O 149: -0.44 -0.72 3.23; Ga 23: 3.27 1.50 -0.32; O 101: -3.29 0.57 1.72; In 1: -0.27 1.51 3.43; O 160: 2.82 1.61 -2.13; Zn 46: 1.53 3.39 1.24", "atoms": [{"line": "O 1s of atom 128", "is": "the most changed O within 4 Å", "neighbours_(and_how_many_O_each_metal_has)": "Ga at 1.87 Å (4 O), Zn at 2.00 Å (4 O), In at 2.04 Å (4 O)", "from_the_defect_Å": 2.48, "in_the_perfect_film": "Ga at 1.82 Å (4 O), Zn at 1.95 Å (4 O), In at 2.11 Å (5 O)", "moved_from_there_Å": 0.36, "initial-state_shift_in_r²SCAN_eV": 0.42, "of_which_the_change_from_the_perfect_film_eV": 0.75, "shift_with_the_hole_eV": {"r²SCAN": 0.38, "LAK": 0.39, "HSE06": 0.4}}, {"line": "In 3d of atom 0", "is": "the most changed metal within 4 Å", "neighbours": "O at 2.04, 2.05, 2.07 and 2.14 Å; nearest metal Zn at 3.03 Å", "from_the_defect_Å": 2.16, "in_the_perfect_film": "O at 2.05, 2.09, 2.11, 2.14 and 2.20 Å; nearest metal Zn at 2.95 Å", "moved_from_there_Å": 0.13, "initial-state_shift_in_r²SCAN_eV": 0.9, "of_which_the_change_from_the_perfect_film_eV": 0.95, "shift_with_the_hole_eV": {"r²SCAN": 0.84, "LAK": 0.83, "HSE06": 0.94}}], "other_atoms_within_4_Å": {"columns": "the atom (and its neighbours), its distance from the defect in Å, its initial-state shift in r²SCAN, and the change in that from the perfect film, in eV", "rows": ["O 145 (InGaZn, was In2GaZn) 1.81 -0.19 0.52", "Ga 22 (4 O) 2.32 0.42 0.60", "Zn 61 (4 O, was 5 O) 2.42 0.19 0.32", "O 89 (InGaZn2) 2.68 0.90 0.66", "O 124 (In2GaZn) 2.92 0.63 0.37", "O 122 (InGaZn) 3.00 0.41 0.68", "O 74 (GaZn2) 3.16 -0.41 -0.12", "Zn 41 (4 O) 3.20 0.43 0.20", "O 111 (Ga2Zn) 3.29 0.26 0.09", "Zn 47 (4 O) 3.33 -0.34 0.03", "O 149 (In2Zn2) 3.34 -0.22 -0.13", "Ga 23 (4 O) 3.61 -0.39 -0.10", "O 101 (In3Zn) 3.76 0.20 0.40", "In 1 (5 O) 3.76 0.22 0.12", "O 160 (InGaZn) 3.89 -0.26 -0.01", "Zn 46 (4 O) 3.92 -0.02 0.02"]}, "initial-state_shifts_in_r²SCAN_of_the_cell's_89_O": {"mean_change_from_the_perfect_film_of_the_10_within_4_Å_eV": 0.32, "greatest_eV": {"here": 0.9, "at_the_same_sites_in_the_perfect_film": 0.72}, "number_over_+0.8_eV": {"here": 2, "at_the_same_sites_in_the_perfect_film": 0}}, "rough_addition_to_the_shifts_beside_the_defect_if_it_were_alone,_with_no_background_or_free_carriers,_as_a_point_charge_in_the_film's_calculated_static_permittivity_eV": 0.45, "mean_seconds_for_one_hole_on_16_vCPUs,_with_the_last_two_starting_from_r²SCAN's_orbitals": {"the start in PBEsol": 282, "r²SCAN": 443, "LAK": 487, "HSE06": 2870}, "run_times": ["r²SCAN ground state, with core levels and field gradients, in VASP, 2 runs (161 to 162 atoms): 559 to 710 s each on 16 vCPUs (AMD EPYC).", "single points with a core hole in r²SCAN, then LAK, then HSE06, in VASP, 2 runs (161 atoms): 3,528 to 4,641 s each on 16 vCPUs (AMD EPYC).", "LAK ground state, with core levels and field gradients, in VASP (161 atoms): 1,497 s on 16 vCPUs (Intel Xeon).", "HSE06 ground state, with core levels and field gradients, in VASP (161 atoms): 3,668 s on 16 vCPUs (Intel Xeon)."]}